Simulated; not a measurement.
{"formula": "TbNiZn", "space_group": "P-62m", "property": "electric field gradients and quadrupole couplings", "method": {"name": "r²SCAN", "program": "our DFT code", "known_error": "In our tests on 74 crystals, 83 quadrupole couplings of various elements lay typically 10% from the measured ones, and within 25% four times in five, though small ones can be far off."}, "notes": ["The gradients are for atoms at rest. Vzz is the tensor's principal value of largest size. A coupling is the size of eQVzz/h, for the isotope's tabulated quadrupole moment Q (Stone, IAEA, INDC(NDS)-0833, 2021). A site's number counts its element's sites in the structure's order.", "In our tests on five metals of lanthanides with 4f in the core, each relaxed in both codes, our DFT code's and VASP's gradients at atoms other than the lanthanide and Pt differed by up to a quarter, and small ones and their asymmetries by more.", "Any hyperfine field from the 4f moments of Tb is left out.", "The remaining notes are on the crystal's structure and ground state.", "Tb is calculated as trivalent, with its 4f electrons held in the core, so their moment and levels are left out. Its PAW file is pslibrary's, regenerated with an added f projector that was set by agreement with VASP."], "caution": "Some of these results are doubtful; see the notes after them.", "structure": {"cell": {"a": 6.99, "c": 3.732}, "sites": [["Tb", "3f", 0.4108, 0, 0], ["Ni", "1a", 0, 0, 0], ["Ni", "2d", "1/3", "2/3", 0.5], ["Zn", "3g", 0.7608, 0, 0.5]], "relaxed_in": "r²SCAN", "starting_structure": "a calculated one from the Materials Project"}, "values": {"sites": {"Tb": {"Vzz_1e21_V_per_m2": null}, "Ni1": {"Vzz_1e21_V_per_m2": 0.44, "asymmetry": 0.0, "isotope": "61Ni", "quadrupole_coupling_size_MHz": 1.73, "highest_NQR_line_MHz": 0.867}, "Ni2": {"Vzz_1e21_V_per_m2": 6.14, "asymmetry": 0.0, "isotope": "61Ni", "quadrupole_coupling_size_MHz": 24.1, "highest_NQR_line_MHz": 12.0}, "Zn": {"Vzz_1e21_V_per_m2": 1.66, "asymmetry": 0.94, "Vzz_axis": "at right angles to c", "isotope": "67Zn", "quadrupole_coupling_size_MHz": 4.88, "highest_NQR_line_MHz": 1.3}}}, "ground_state": {"method": "r²SCAN", "program": "our DFT code", "energy_above_hull_meV_per_atom": 4, "magnetic_order_without_4f_moments": "none"}, "notes_on_the_results": {"notes": ["In 10²¹ V/m², Vzz comes out as +3.56 (asymmetry 0.29) at Tb. That isn't given as a value, since the 4f electrons are frozen as a round shell, which leaves out their own gradient.", "The gradient at Ni1 and Ni2 is less sure than the known error says. In our repeats of gradients over 0.3 × 10²¹ V/m² that passed our other checks, our DFT code's and VASP's sizes differed by over a quarter at 17 of 48 sites of Ni and 12 of 44 of Ir, against 4% of all others.", "At Ni1 and Ni2, a coarser mesh of k-points may change the gradient by up to a quarter, or by 0.04 × 10²¹ V/m² where it is small.", "Where the asymmetry is near 1, Vzz's sign and axis say little."]}, "run_times": {"this_property": ["Our DFT code, r²SCAN single point with electric field gradients (9 atoms, 3,168 k-points): 28 s on 16 vCPUs (AMD EPYC).", "Our DFT code, r²SCAN single point with electric field gradients (9 atoms, 1,377 k-points): 43 s on 4 vCPUs (AMD EPYC).", "Together these used 10 vCPU-minutes."]}}